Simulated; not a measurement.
{"formula": "Ag8GeTe6", "space_group": "P1", "property": "relaxed structure and formation energy", "method": {"name": "r²SCAN+rVV10", "program": "dft"}, "notes": ["The hull is built from a list of measured and predicted phases of these elements, in the same method. Most of those were relaxed by a learned potential and then loosely by DFT, which in a few left the potential's cell as it was.", "In our tests the cohesive energies of 22 transition metals missed by 0.4 eV per atom on average, and a compound carries its elements' errors in proportion.", "A label such as Ag1 counts that element's sites, in the structure's order.", "The formation energy is relative to fcc Ag, diamond Ge and trigonal Te.", "r²SCAN+rVV10 puts Cu's and Ag's filled d levels too high, so such a compound's gap is typically 0.6 to 1.1 eV too narrow, and can close.", "With spin–orbit coupling a gap in r²SCAN+rVV10 is usually too narrow, so it needn't be nearer the real one than the gap without."], "caution": "Some of these results are doubtful; see the notes after them.", "values": {"formation_energy_eV_per_atom": -0.062, "energy_above_hull_meV_per_atom": 14, "cohesive_energy_eV_per_atom": 3.02, "band_gap_eV": 0.1, "gap_is_direct": false, "least_direct_gap_eV": 0.13, "density_g_per_cm3": 7.24, "volume_Å3_per_atom": 26.0, "magnetic_order": "none", "formation_energy_with_spin_orbit_eV_per_atom": -0.055, "band_gap_with_spin_orbit_eV": 0.0, "states_at_fermi_level_with_spin_orbit_per_eV_per_atom": 0.005, "dimensions_of_bonding": 3, "is_polar": true, "nearest_neighbours_Å": {"Ge–Te": 2.55, "Ag–Te": 2.76, "Ag–Ag": 2.77}, "neighbours": {"Ag1": "4 Ag at 2.77 to 3.01 Å and 4 Te (3 at 2.81 to 2.87 and 1 at 3.60 Å) [1 more Te at 4.12 Å]", "Ag2": "4 Te (3 at 2.80 to 2.87 and 1 at 3.66 Å) and 4 Ag at 2.91 to 3.47 Å [2 more Te at 3.93 to 4.01 Å]", "Ag3": "4 Te (1 at 2.80, 2 at 2.89 and 1 at 2.95 Å) and 2 Ag at 2.81 and 2.90 Å [AgTe₄, with angles of 91 to 120°]", "Ag4": "5 Ag (4 at 2.77 to 3.01 and 1 at 3.47 Å) and 4 Te (1 at 2.88, 2 at 2.92 and 1 at 3.28 Å) [1 more Te at 3.79 Å]", "Ag5": "4 Te (3 at 2.76 to 2.86 and 1 at 3.56 Å) and 5 Ag (3 at 2.89 to 2.93 and 2 at 3.34 to 3.52 Å)", "Ag6": "4 Te (2 at 2.83, 1 at 2.85 and 1 at 2.89 Å) and 1 Ag at 2.89 Å [AgTe₄, with angles of 84 to 118°]", "Ag7": "4 Te at 2.84 to 3.00 Å and 3 Ag (1 at 2.91, 1 at 2.94 and 1 at 3.01 Å) [AgTe₄, with angles of 86 to 124°]", "Ag8": "4 Te (3 at 2.80 to 2.84 and 1 at 3.31 Å) and 4 Ag (3 at 2.81 to 2.94 and 1 at 3.52 Å)", "Ge": "4 Te at 2.55 to 2.59 Å [GeTe₄ tetrahedron, angles 101 to 115°]", "Te1 and Te2": "1 Ge at 2.55 to 2.56 Å and 3 Ag at 2.76 to 2.98 Å", "Te3": "8 Ag (5 at 2.81 to 2.89 and 3 at 3.28 to 3.66 Å)", "Te4": "1 Ge at 2.57 Å and 5 Ag (4 at 2.83 to 2.92 and 1 at 3.60 Å)", "Te5": "1 Ge at 2.59 Å and 5 Ag at 2.84 to 2.95 Å", "Te6": "8 Ag (7 at 2.80 to 3.00 and 1 at 3.56 Å)"}, "shortest_distances_of_other_pairs_Å": {"Ag–Ge": 3.6}, "lowest_mixture_of_other_formulas": [{"formula": "Ag2Te", "space_group": "P2_1/c", "share_of_atoms": 0.8, "formation_energy_eV_per_atom": -0.081, "structure_is_from": "the Materials Project"}, {"formula": "GeTe", "space_group": "R-3m", "share_of_atoms": 0.133, "formation_energy_eV_per_atom": -0.069, "structure_is_from": "Alexandria"}, {"formula": "Te", "share_of_atoms": 0.067}], "energy_above_that_mixture_meV_per_atom": 12}, "measured": ["Measured on Ag8GeTe6 (F-43m): density 7.22 g/cm³ (298 K, directly measured, not X-ray).", "Measured on Ag8GeTe6 (γ, cubic, F-43m): density 7.3 g/cm³ (X-ray density).", "Measured on Ag8GeTe6 (F-43m): formation enthalpy -245 kJ/mol, or -0.1693 eV/atom (298 K, EMF).", "Measured on Ag8GeTe6 (γ, F-43m): formation enthalpy -221 kJ/mol (298 K, EMF).", "Measured on Ag8GeTe6 (F-43m): optical gap 0.47 eV (295 K, absorption edge).", "Measured on Ag8GeTe6 (F-43m): optical gap 0.43 eV (293 K, absorption edge)."], "structure": {"cell": {"a": 8.202, "b": 8.129, "c": 8.163, "alpha": 91.83, "beta": 118.54, "gamma": 119.48}, "sites": [["Ag", "1a", 0, 0, 0], ["Ag", "1a", -0.0357, 0.6981, 0.7384], ["Ag", "1a", 0.2261, 0.5934, 0.356], ["Ag", "1a", 0.3364, 0.9517, 0.2493], ["Ag", "1a", 0.4079, 0.1796, 0.9975], ["Ag", "1a", 0.5134, 0.5802, 1.0323], ["Ag", "1a", 0.5827, 0.29, 0.6225], ["Ag", "1a", 0.872, 0.2643, 0.9983], ["Ge", "1a", 0.9265, 0.1387, 0.5143], ["Te", "1a", 0.1606, 0.5218, 0.6594], ["Te", "1a", 0.1583, 0.9923, 0.592], ["Te", "1a", 0.3946, 0.3833, 0.2765], ["Te", "1a", 0.6356, 0.9865, 0.1344], ["Te", "1a", 0.6614, 0.9722, 0.6339], ["Te", "1a", 0.8688, 0.6071, 1.0228]], "relaxed_in": "r²SCAN+rVV10", "before_relaxation": {"source": "a calculated one from the Alexandria database", "space_group": "P1", "cell": {"a": 8.195, "b": 8.25, "c": 8.275, "alpha": 92.16, "beta": 118.44, "gamma": 118.04}, "sites": [["Ag", "1a", 0, 0, 0], ["Ag", "1a", 0.0107, 0.7262, 0.7348], ["Ag", "1a", 0.2037, 0.5331, 0.2889], ["Ag", "1a", 0.3192, 0.9322, 0.2766], ["Ag", "1a", 0.4261, 0.1188, 0.9989], ["Ag", "1a", 0.4953, 0.5079, 0.9707], ["Ag", "1a", 0.7265, 0.3135, 0.5718], ["Ag", "1a", 0.7791, 0.202, 0.9125], ["Ge", "1a", 0.9524, 0.0955, 0.4766], ["Te", "1a", 0.1529, 0.4723, 0.6034], ["Te", "1a", 0.224, 0.9806, 0.5907], ["Te", "1a", 0.4211, 0.3522, 0.2487], ["Te", "1a", 0.6624, 0.9285, 0.099], ["Te", "1a", 0.6822, 0.928, 0.5923], ["Te", "1a", 0.8855, 0.5826, 0.9805]]}}, "notes_on_the_results": {"notes": ["DFT reaches this structure both by itself and after a learned potential has taken the relaxation's first steps. No distortion of lower symmetry was looked for, except any that an order of spins or orbitals brings, so the crystal may be unstable against one.", "The values with spin–orbit coupling rest on a further run, with no atom moved. All the others leave it out. The states at the Fermi level that it has with the coupling are averaged over about 0.1 eV, and the mesh of k-points doesn't resolve so few.", "With a gap as narrow as this crystal's, r²SCAN+rVV10 can put the wrong valley lowest, as it does in Ge.", "The crystal's relaxation moved far from the starting structure.", "Through its 4 Te, each Ag shares a face with 0 to 1 Ag, edges with 1 to 4 Ag and 0 to 1 Ge, and corners with 12 to 16 Ag (Ag–Te–Ag 62 to 176°) and 0 to 2 Ge. Through its 4 Te, Ge shares an edge with 1 Ag, and corners with 14 Ag.", "The crystal lies 14 meV per atom above another structure of this formula, one built by analogy with a form of Ag₈GeS₆, in space group Pna2_1. That structure has a formation energy of −0.076 eV per atom and 25.4 Å³ per atom, and is listed with 60 atoms in its primitive cell. On its own mesh of k-points, that structure's gap is zero in r²SCAN+rVV10.", "No moments survive from a start with parallel spins.", "The band gap is indirect, from a point near k = (0.14, 0, −0.1) to a point near k = (0, 0.05, 0.01). At their nearest, the two edges' k-points lie 0.12 Å⁻¹ apart. The least direct gap lies at a point near k = (−0.03, 0.05, 0.02). Here k is in the reciprocal axes of the conventional cell.", "With spin–orbit coupling any gap is at most 0.02 eV."], "on_the_method": {"known_error": "On compounds with a large volume per atom in our tests, it missed measured formation enthalpies by 0.06 eV per atom and volumes by 1.7% on average. Its competing phases and elements may have used any of our builds. Put on one zero, their energies agreed within 0.13 meV per atom in nine of ten, but about one magnetic run in fifty ended in another state."}}, "run_times": {"relaxation_and_ground_state": ["The learned potential PET-MAD, first guess at the structure, which DFT may not use (15 atoms): 14 s on 4 vCPUs (Intel Xeon).", "r²SCAN+rVV10 single point, 7 runs (15 atoms): from 14 s (3×3×3 k-mesh, spin-polarised) to 98 s (192 k-points) on 16 vCPUs, summing to 3.8 min.", "r²SCAN+rVV10 single point, 2 runs (15 atoms, 3×3×3 k-mesh): 31 s (light settings) and 42 s on 4 vCPUs (Intel Xeon).", "r²SCAN+rVV10 relaxation, 3 runs (15 atoms): from 27 s (3×3×3 k-mesh, 8 steps) to 2.6 min (48 k-points, 19 steps) on 16 vCPUs (Intel Xeon), summing to 4.5 min.", "r²SCAN+rVV10 single point with band energies, 4 runs (15 atoms, 4×4×4 k-mesh): from 10 s (bands at 15 k-points) to 50 s (bands at 228 k-points) on 16 vCPUs (AMD EPYC), summing to 96 s.", "r²SCAN+rVV10+SOC single point with band energies (15 atoms, 3×3×3 k-mesh, bands at 17 k-points): 24 s on 16 vCPUs (AMD EPYC).", "r²SCAN+rVV10+SOC single point with density of states (15 atoms, 48 k-points, 384-point k-mesh for the density of states): 10 min on 16 vCPUs (AMD EPYC).", "Together these used 5.5 vCPU-hours."]}}